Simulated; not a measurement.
{"title": "The residual resistivity of RhAl (CsCl type) with F on sites of Rh, 11.8 for each 100 of all its sites, which is 24% of its Rh sites", "composition, at.%": {"Rh": 38.2, "Al": 50.0, "F": 11.8}, "the perfect crystal": "RhAl (CsCl type), Pm-3m (221)", "series": ["The residual resistivity of RhAl (CsCl type) with F on sites of Rh", "The residual resistivity of RhAl (CsCl type) with defects, about 12 for each 100 of all the crystal's sites", "The residual resistivity of aluminides with F on sites of the other element, about 12 for each 100 of all the crystal's sites"], "method": "The Kubo–Greenwood formula, summed by our own script on the levels and velocities of plane-wave PAW DFT in VASP 6.6.1, in r²SCAN, PBEsol and LDA, all on structures that PBEsol relaxed at 520 eV on 2×2×2 k-points. Each method has one self-consistent run on each cell, on 8 other inequivalent k-points, at 400 eV, with a Gaussian smearing of 0.1 eV and the PBE PAW datasets F, Al and Rh. The runs have no spin, and no moments were tried. A periodic cell conducts perfectly by itself, so each one's conductivity, as a mean over directions, was summed with an added scattering rate η of 0.1 to 0.5 eV (a Lorentzian's half width), and fitted to 1/(ρ + aη) + cη. The result is the cells' mean ρ, and the extrapolation is our own. The atoms are at rest, so it leaves out phonons, as well as grain boundaries, surfaces, spin–orbit coupling and localisation beyond the cell.", "structures found by": "Three supercells of different shapes each had 106 Rh and 106 Al sites. In each, 25 random Rh atoms were replaced by F. Each cell was shaken and relaxed on the learned potential PET-MAD, and PBEsol then relaxed its atoms and its cell. The disorder is frozen in, and wasn't annealed. We didn't calculate whether the crystal would hold so much, or would hold it in this form, so a real film may instead have other defects, clusters or a second phase.", "our tests": "We compared about 680 of our results with about 3 defects for each 100 sites, in PBEsol, with the dilute limit by another method and program, which they needn't match exactly. In hosts with ample carriers, about 530 defects with no spin gave a median of 0.99 times that limit, with four fifths between 0.78 and 1.22 times, and all between 0.3 and 2.5. Another 70 weak scatterers, whose limit is under 5 µΩ·cm, gave 0.8 to 2.3 times, and 34 that were run with spin 0.2 to 1.9. In semimetals and other hosts with few carriers, 46 gave 0.1 to 3.3 times. That leaves out the cases that we call unresolved and ten whose guests lay in another place, and no larger amount was compared. The functionals share these errors, so their spread is no bound on them.", "lab check": "This method narrowly passed its lab check on crystals. r²SCAN (or PBEsol, for three with moments) was off by a factor of 1.32 on average, where our limit for passing is 1.35, against the measured residual resistivities of 21 crystals with 2 to 26% of vacancies or solutes. It gave 0.6 to 1.3 times the measured value, but 3.5 times for one nitride whose perfect crystal is unstable. It put in the right order all ten pairs that differ only in amount, and whose measured values differ by over 20%. None had interstitials or exchanged atoms, and none was of NiAl, TiN, Ru, Mo, Rh or Ir.", "doubts": ["Some of these results are doubtful; see the notes after them."], "results": {"r²SCAN": {"the residual resistivity, in µΩ·cm": 179, "the same from each cell alone, µΩ·cm": [161, 188, 187], "the same from η of 0.2 to 0.6 eV, µΩ·cm": 183, "the same for the perfect crystal, which should give zero, µΩ·cm": 0.7, "states at the Fermi level, per eV and atom": 0.23, "the perfect crystal's states there": 0.23}, "PBEsol": {"the residual resistivity, in µΩ·cm": 172, "the same from each cell alone, µΩ·cm": [151, 184, 180], "the same from η of 0.2 to 0.6 eV, µΩ·cm": 175, "the same for the perfect crystal, which should give zero, µΩ·cm": 0.7, "states at the Fermi level, per eV and atom": 0.24, "the perfect crystal's states there": 0.25}, "LDA": {"the residual resistivity, in µΩ·cm": 170, "the same from each cell alone, µΩ·cm": [149, 183, 178], "the same from η of 0.2 to 0.6 eV, µΩ·cm": 174, "the same for the perfect crystal, which should give zero, µΩ·cm": 0.7, "states at the Fermi level, per eV and atom": 0.24, "the perfect crystal's states there": 0.25}}, "the methods' range, as % of their mean": 5, "the resistivity over the number of defects for each 100 of all the sites, µΩ·cm": {"r²SCAN": 15, "PBEsol": 15, "LDA": 14}, "each element's rough share of the states at the Fermi level within the atoms' spheres, in r²SCAN, %": {"Rh": 86, "Al": 11, "F": 3}, "the relaxed cells, in PBEsol": {"density, g/cm³": 6.86, "the perfect crystal's density, g/cm³": 8.22, "swelling over the perfect crystal with as many sites, % by volume (unsure by 0.5 points or more)": 1.6, "the largest principal strain of any cell against the perfect crystal, at equal volumes, % (unsure by up to 2 points)": 0.7, "rms move of the atoms from their sites, Å": 0.47, "shortest and typical distance from an atom of the first element to the nearest of the second, Å": {"F–F": [2.15, 2.35], "F–Rh": [2.23, 2.77], "F–Al": [1.77, 1.89], "Rh–Rh": [2.81, 2.91], "Rh–Al": [2.39, 2.51], "Al–Al": [2.68, 2.88]}}, "the first cell": {"vectors, Å": [[0.007, -11.885, 5.977], [3.009, -5.976, -12.017], [14.959, 2.964, 2.994]], "atoms, Å": [["F", 3.56, -15.43, -3.29], ["F", 3.81, -11.83, -5.72], ["F", 3.49, -8.94, -9.77], ["F", 16.36, -3.1, -1.67], ["F", 2.97, -4.83, -3.47], ["F", 2.33, -2.94, -2.4], ["F", 6.03, -11.46, 2.34], ["F", 5.66, -7.4, -6.07], ["F", 8.98, -15.33, -5.38], ["F", 3.81, -6.06, -5.3], ["F", 5.23, -6.31, 3.03], ["F", 5.58, -4.76, -6.17], ["F", 6.7, -2.63, -0.09], ["F", 8.94, -11.15, -2.67], ["F", 7.51, -3.33, -6.04], ["F", 10.45, -6.02, 5.7], ["F", 15.19, -10.37, -5.46], ["F", 12.05, -3.28, 1.93], ["F", 12.01, -2.4, 4.67], ["F", 11.86, -1.55, 0.23], ["F", 14.21, -11.9, -4.06], ["F", 11.91, -4.59, 4.27], ["F", 14.82, -4.59, -2.9], ["F", 14.46, -3.04, -4.94], ["F", 16.53, -3.16, -3.95], ["Al", 4.5, -10.32, -7.6], ["Al", 4.56, -16.34, -4.69], ["Al", 4.34, -13.41, -4.6], ["Al", 4.59, -13.44, -1.56], ["Al", 4.49, -10.43, -4.54], ["Al", 4.51, -10.42, -1.55], ["Al", 4.55, -10.46, 1.49], ["Al", 4.53, -10.41, 4.42], ["Al", 4.6, -7.52, -7.66], ["Al", 4.56, -7.49, -4.48], ["Al", 4.48, -7.37, -1.58], ["Al", 4.59, -7.4, 1.48], ["Al", 4.7, -7.47, 4.55], ["Al", 4.52, -4.3, -7.65], ["Al", 4.5, -4.46, -4.61], ["Al", 4.63, -4.43, -1.46], ["Al", 4.67, -4.36, 1.44], ["Al", 7.45, -10.27, -7.42], ["Al", 4.52, -13.5, 1.45], ["Al", 4.53, -1.48, -1.7], ["Al", 4.53, -1.48, 1.47], ["Al", 7.51, -16.34, -4.65], ["Al", 7.61, -13.3, -4.52], ["Al", 7.57, -13.4, -1.56], ["Al", 7.37, -10.31, -4.63], ["Al", 7.5, -10.47, -1.58], ["Al", 7.5, -10.47, 1.52], ["Al", 7.47, -10.43, 4.49], ["Al", 7.54, -7.39, -7.52], ["Al", 7.51, -7.4, -4.55], ["Al", 7.52, -7.47, -1.52], ["Al", 7.52, -7.47, 1.46], ["Al", 7.55, -7.41, 4.61], ["Al", 10.58, -13.31, -4.62], ["Al", 7.53, -4.49, -7.57], ["Al", 7.58, -4.5, -4.52], ["Al", 7.51, -4.5, -1.5], ["Al", 7.42, -4.56, 1.57], ["Al", 7.42, -4.54, 4.46], ["Al", 7.44, -13.4, 1.53], ["Al", 7.35, -1.49, -1.57], ["Al", 7.41, -1.56, 1.48], ["Al", 10.52, -7.44, -7.51], ["Al", 7.5, -10.37, 7.41], ["Al", 10.4, -13.4, -1.5], ["Al", 10.68, -10.5, -4.66], ["Al", 10.44, -10.51, -1.53], ["Al", 10.48, -10.49, 1.49], ["Al", 10.54, -10.54, 4.52], ["Al", 10.54, -7.42, -4.53], ["Al", 10.49, -7.47, -1.52], ["Al", 10.47, -7.54, 1.41], ["Al", 10.48, -7.5, 4.44], ["Al", 13.47, -13.49, -4.6], ["Al", 10.48, -4.48, -7.5], ["Al", 10.44, -4.45, -4.55], ["Al", 10.52, -4.44, -1.47], ["Al", 10.52, -4.49, 1.48], ["Al", 10.11, -4.55, 4.59], ["Al", 10.4, -1.58, -4.52], ["Al", 10.52, -1.54, -1.44], ["Al", 10.42, -1.43, 1.54], ["Al", 13.46, -7.47, -7.57], ["Al", 10.49, 1.4, 1.44], ["Al", 13.55, -13.42, -1.54], ["Al", 13.61, -10.18, -4.52], ["Al", 13.5, -10.45, -1.52], ["Al", 13.47, -10.46, 1.46], ["Al", 13.44, -10.5, 4.43], ["Al", 13.58, -7.38, -4.49], ["Al", 13.49, -7.37, -1.52], ["Al", 13.5, -7.53, 1.42], ["Al", 13.48, -7.45, 4.47], ["Al", 13.48, -7.45, 7.39], ["Al", 13.47, -4.43, -7.56], ["Al", 13.53, -4.54, -4.41], ["Al", 13.35, -4.38, -1.42], ["Al", 13.48, -4.5, 1.53], ["Al", 13.7, -4.44, 4.55], ["Al", 16.68, -10.16, -4.39], ["Al", 13.48, -1.53, -4.52], ["Al", 13.54, -1.64, -1.67], ["Al", 13.34, -1.55, 1.51], ["Al", 13.57, -1.43, 4.59], ["Al", 13.39, 1.44, 1.4], ["Al", 16.39, -4.36, -7.52], ["Al", 16.37, -13.35, -1.62], ["Al", 16.48, -10.53, -1.58], ["Al", 16.45, -10.42, 1.41], ["Al", 1.51, -13.34, 1.42], ["Al", 16.48, -7.44, -4.54], ["Al", 16.53, -7.55, -1.5], ["Al", 1.53, -10.39, -1.49], ["Al", 1.54, -10.39, 1.45], ["Al", 1.52, -10.42, 4.43], ["Al", 16.85, -4.73, -4.86], ["Al", 16.28, -4.87, -1.73], ["Al", 1.57, -7.39, -1.51], ["Al", 1.61, -7.42, 1.47], ["Al", 4.54, -13.42, -7.6], ["Al", 16.56, -1.46, -4.62], ["Al", 1.58, -4.28, -4.59], ["Al", 1.52, -4.46, -1.45], ["Al", 1.55, -4.42, 1.5], ["Al", 1.48, -1.48, -1.55], ["Al", 4.53, -7.48, -10.61], ["Rh", 0.1, -5.96, 2.96], ["Rh", 14.94, -8.95, 8.92], ["Rh", 2.95, -14.93, -6.22], ["Rh", 2.95, -11.93, -2.91], ["Rh", 3.08, -11.88, 0.02], ["Rh", 2.94, -11.85, 2.93], ["Rh", 3.04, -9.0, -6.01], ["Rh", 3.01, -8.91, -3.05], ["Rh", 3.06, -8.89, -0.05], ["Rh", 3.14, -8.86, 2.95], ["Rh", 3.18, -5.98, -9.18], ["Rh", 3.13, -5.88, 0.01], ["Rh", 2.93, -5.83, 3.02], ["Rh", 2.96, -14.78, -0.13], ["Rh", 3.06, -2.98, 0.08], ["Rh", 3.03, -0.04, -0.13], ["Rh", 5.94, -14.86, -6.11], ["Rh", 6.25, -14.83, -3.14], ["Rh", 6.21, -11.96, -6.12], ["Rh", 5.89, -11.92, -3.17], ["Rh", 6.06, -11.95, -0.23], ["Rh", 6.21, -8.9, -9.03], ["Rh", 6.03, -8.93, -3.0], ["Rh", 6.02, -8.97, 0.0], ["Rh", 6.1, -8.89, 3.02], ["Rh", 6.05, -5.94, -9.12], ["Rh", 6.08, -5.99, -3.01], ["Rh", 6.07, -6.0, -0.04], ["Rh", 6.0, -3.1, -3.09], ["Rh", 6.03, -2.94, 3.08], ["Rh", 5.91, -0.03, -0.06], ["Rh", 9.1, -14.84, -2.95], ["Rh", 9.04, -11.84, -5.97], ["Rh", 8.94, -11.95, 0.12], ["Rh", 9.06, -11.94, 3.05], ["Rh", 9.03, -8.94, -5.97], ["Rh", 9.01, -8.79, -3.08], ["Rh", 9.0, -8.97, -0.06], ["Rh", 8.97, -8.97, 2.99], ["Rh", 9.09, -9.01, 5.95], ["Rh", 9.03, -5.93, -9.06], ["Rh", 9.04, -6.02, -6.04], ["Rh", 9.03, -5.92, -3.03], ["Rh", 8.99, -5.96, -0.06], ["Rh", 9.03, -6.0, 2.9], ["Rh", 8.93, -2.98, -2.9], ["Rh", 9.11, -3.04, 0.08], ["Rh", 8.92, -3.01, 2.99], ["Rh", 8.86, -0.1, 0.0], ["Rh", 11.98, -14.84, -3.07], ["Rh", 11.92, -11.92, -2.92], ["Rh", 11.94, -11.98, -0.03], ["Rh", 12.01, -11.99, 2.96], ["Rh", 12.02, -8.87, -6.01], ["Rh", 11.97, -8.98, -3.03], ["Rh", 11.97, -9.01, -0.06], ["Rh", 11.97, -9.06, 2.96], ["Rh", 12.01, -8.95, 5.91], ["Rh", 11.97, -5.96, -9.03], ["Rh", 12.04, -5.91, -6.01], ["Rh", 11.95, -5.96, -3.02], ["Rh", 11.98, -6.0, -0.06], ["Rh", 12.01, -6.25, 2.79], ["Rh", 11.9, -2.99, -6.08], ["Rh", 11.9, -3.01, -3.06], ["Rh", 11.94, 0.06, 3.0], ["Rh", 14.96, -14.88, -3.15], ["Rh", 14.94, -11.91, -0.03], ["Rh", 14.98, -11.91, 2.92], ["Rh", 14.95, -8.81, -2.9], ["Rh", 14.97, -8.93, -0.02], ["Rh", 14.98, -8.92, 2.95], ["Rh", 14.94, -9.0, 5.91], ["Rh", 14.96, -5.88, -6.04], ["Rh", 14.97, -5.93, 0.04], ["Rh", 14.99, -5.94, 2.99], ["Rh", 15.05, -6.02, 5.91], ["Rh", 14.83, -2.97, 0.16], ["Rh", 15.07, -2.96, 3.03], ["Rh", 14.83, -0.12, -0.16], ["Rh", 14.83, -0.02, 2.74]]}, "notes_on_the_results": {"doubts": ["In the relaxation up to 12% of a cell's atoms on sites moved by over 0.6 Å, so the lattice has partly rebuilt itself, and the name says only how it began."]}, "run_times": ["relaxations with the learned potential PET-MAD, and not DFT, 4 runs (212 atoms): 36 to 1,819 s each on 4 vCPUs (AMD EPYC).", "PBEsol relaxation, in VASP, 10 runs (212 atoms): 560 to 7,957 s each on 32 vCPUs (AMD EPYC, Intel Xeon).", "r²SCAN single point with optical matrix elements, in VASP, 6 runs (212 atoms): 1,160 to 2,930 s each on 32 vCPUs (AMD EPYC, Intel Xeon).", "PBEsol single point with optical matrix elements, in VASP, 6 runs (212 atoms): 842 to 1,591 s each on 32 vCPUs (AMD EPYC, Intel Xeon).", "LDA single point with optical matrix elements, in VASP, 6 runs (212 atoms): 1,152 to 1,649 s each on 32 vCPUs (AMD EPYC, Intel Xeon)."]}